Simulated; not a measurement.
{"formula": "LaIrAs2", "space_group": "R-3m", "property": "orbital make-up of the electronic states", "method": {"name": "r²SCAN, with Löwdin's projections of the states", "program": "our DFT code", "known_error": "In our tests on 61 crystals, our DFT code and VASP agreed within 0.05 eV on a centre and 1 point on a share nine times in ten, but another choice of orbitals often changes a share by 10 to 60% of itself, and typically moves a centre by 0.1 eV, or by 0.3 for an early metal's d and 0.7 for a metal's p."}, "notes": ["Our DFT code projects the states on free atoms' orbitals, made orthogonal by Löwdin's method, and our own script averages over energy, so counts and shares are approximate.", "A shell's centre is the mean energy of the middle 80% of its filled states, over all its element's atoms, and its marks are the means around their 10% and 90% points. Its count includes its share of the bonds, so a formally empty shell has one too.", "Energies are from the valence-band top, and states are counted down to −12 eV, or −17 for La 5d, As 4s and As 4p. A shell may have gaps between its marks, so its centre is a mean and needn't be a level. Weight in a distant band can pull a mark far out, and the centre too.", "The shares of the highest filled and the lowest empty state are means over any states that are degenerate with them. Those within 0.3 eV can differ, since a flatter band nearby can outweigh that state.", "The rest of the states lies in shells that aren't named, such as most elements' outer s, or in no orbital, as between the atoms. Most metals' empty p shells aren't projected on, so their neighbours' counts and shares take in part of that weight.", "The d shell of La is wide enough to take in part of the neighbours' states, so its weight in the filled states can be too high.", "The f shell of La is empty in the free atom, so its count is mixed in from other states, and its weight in the filled states depends much on the projection.", "r²SCAN puts the empty f levels of La too low, so their share of the lowest empty states can be too high.", "These states are calculated without spin–orbit coupling, which would split Ir 5d, and could mix or swap the make-up of the band edges."], "caution": "The crystal's structure or ground state is in some doubt; see the notes after the results.", "structure": {"cell": {"a": 4.073, "c": 17.224}, "sites": [["La", "3a", 0, 0, 0], ["Ir", "3b", 0, 0, 0.5], ["As", "6c", 0, 0, 0.2266]], "relaxed_in": "r²SCAN", "starting_structure": "a calculated one from the Alexandria database"}, "values": {"filled_shells": {"La 5d": {"electrons_per_atom": 2.1, "centre_eV": null, "lower_mark_eV": null, "upper_mark_eV": -1.3}, "La 4f": {"electrons_per_atom": 0.3, "centre_eV": -2.05, "lower_mark_eV": -5.5, "upper_mark_eV": -0.8}, "Ir 5d": {"electrons_per_atom": 7.9, "centre_eV": -3.48, "lower_mark_eV": -5.7, "upper_mark_eV": -1.6}, "As 4s": {"electrons_per_atom": 1.5, "centre_eV": -11.82, "lower_mark_eV": -13.1, "upper_mark_eV": -8.1}, "As 4p": {"electrons_per_atom": 3.5, "centre_eV": -4.08, "lower_mark_eV": -6.4, "upper_mark_eV": -1.4}}, "shares_within_0.3_eV_of_the_valence_band_top_percent": {"As 4p": 64, "La 4f": 13, "La 5d": 9, "Ir 5d": 6, "As 4s": 5, "the rest": 4}, "shares_within_0.3_eV_of_the_conduction_band_bottom_percent": {"La 5d": 37, "Ir 5d": 27, "As 4p": 18, "As 4s": 6, "La 4f": 4, "the rest": 9}, "shares_of_the_highest_filled_state_percent": {"As 4p": 78, "La 4f": 14, "As 4s": 5, "the rest": 3}, "shares_of_the_lowest_empty_state_percent": {"Ir 5d": 37, "La 5d": 26, "As 4p": 15, "As 4s": 9, "La 4f": 3, "the rest": 10}}, "ground_state": {"method": "r²SCAN", "program": "our DFT code", "energy_above_hull_meV_per_atom": 80, "magnetic_order": "none"}, "notes_on_the_results": {"notes": ["Part of La 5d lies far down, among the s bands, which pull its lower mark down to −10.4 eV, and can pull its centre too, which comes out at −3.77 eV, so neither is given as a value.", "The remaining notes are on the crystal's structure and ground state.", "In r²SCAN, a gap as narrow as this crystal's is often half the real one, or less."]}, "run_times": {"this_property": ["Our DFT code, r²SCAN single point with density of states (4 atoms, 9×9×9 k-mesh, 16×16×16 k-mesh for the density of states): 40 s on 4 vCPUs (Intel Xeon)."]}}